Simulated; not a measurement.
{"formula": "LiIn2VCl5", "space_group": "Cmc2_1", "property": "orbital make-up of the electronic states", "method": {"name": "r²SCAN+U+rVV10 (U = 1 eV on V), with Löwdin's projections of the states", "program": "our DFT code", "known_error": "In our tests on eleven compounds of Cr to Ni, VASP's U, which acts on other orbitals than our DFT code's, gave the d states 1 to 9 points more of the valence edge, in one made the lowest empty state another band's, and moved the d states' centre up by up to 0.4 eV and the anion's p down by up to 0.6 in the five where those were compared, while another choice of orbitals often changes a share by 10 to 60% of itself."}, "notes": ["Our DFT code projects the states on free atoms' orbitals, made orthogonal by Löwdin's method, and our own script averages over energy, so counts and shares are approximate.", "A shell's centre is the mean energy of the middle 80% of its filled states, over all its element's atoms, and its marks are the means around their 10% and 90% points. Its count includes its share of the bonds, so a formally empty shell has one too.", "Energies are from the valence-band top, and states are counted down to −17 eV. A shell may have gaps between its marks, so its centre is a mean and needn't be a level. Weight in a distant band can pull a mark far out, and the centre too.", "The U lowers the filled states of the shell that it acts on and raises the empty ones, so these figures depend on its size.", "The shares of the highest filled and the lowest empty state are means over any states that are degenerate with them. Those within 0.3 eV can differ, since a flatter band nearby can outweigh that state.", "The rest of the states lies in shells that aren't named, such as most elements' outer s, or in no orbital, as between the atoms. Most metals' empty p shells aren't projected on, so their neighbours' counts and shares take in part of that weight.", "These states are calculated without spin–orbit coupling, which would split In 5p.", "The remaining notes are on the crystal's structure and ground state.", "In our tests on five chlorides and bromides, the gap in r²SCAN with a U was up to 1.5 eV too narrow.", "r²SCAN+U+rVV10 can choose the wrong magnetic order, or give one to a crystal that really has none."], "caution": "The crystal's structure or ground state is in some doubt; see the notes after the results.", "structure": {"cell": {"a": 3.781, "b": 17.667, "c": 13.37}, "sites": [["Li", "4a", 0, 0.0593, 0], ["In", "4a", 0, 0.3684, 0.1398], ["In", "4a", 0, 0.3968, 0.7776], ["V", "4a", 0, 0.2915, 0.4277], ["Cl", "4a", 0, -0.0026, 0.1505], ["Cl", "4a", 0, 0.1507, 0.4508], ["Cl", "4a", 0, 0.1903, 0.0523], ["Cl", "4a", 0, 0.2222, 0.8057], ["Cl", "4a", 0, 0.4344, 0.3986]], "relaxed_in": "r²SCAN+U+rVV10 (U = 1 eV on V)", "starting_structure": "a calculated one from the Alexandria database"}, "values": {"filled_shells": {"In 5s": {"electrons_per_atom": 1.9, "centre_eV": -2.82, "lower_mark_eV": -5.7, "upper_mark_eV": -0.8}, "In 5p": {"electrons_per_atom": 0.8, "centre_eV": null, "lower_mark_eV": null, "upper_mark_eV": -2.1}, "V 3d": {"electrons_per_atom": 3.6, "centre_eV": -1.18, "lower_mark_eV": -4.5, "upper_mark_eV": -0.2}, "Cl 3p": {"electrons_per_atom": 5.5, "centre_eV": -3.83, "lower_mark_eV": -5.2, "upper_mark_eV": -2.5}}, "shares_within_0.3_eV_of_the_valence_band_top_percent": {"V 3d": 67, "Cl 3p": 20, "In 5s": 10, "In 5p": 2, "the rest": 1}, "shares_within_0.3_eV_of_the_conduction_band_bottom_percent": {"In 5p": 80, "Cl 3p": 7, "V 3d": 2, "In 5s": 2, "the rest": 9}, "shares_of_the_highest_filled_state_percent": {"V 3d": 56, "Cl 3p": 27, "In 5s": 15, "In 5p": 1, "the rest": 1}, "shares_of_the_lowest_empty_state_percent": {"In 5p": 82, "Cl 3p": 6, "V 3d": 2, "the rest": 10}, "other_spins_edge_below_the_valence_band_top_eV": 0.53, "other_spins_edge_above_the_conduction_band_bottom_eV": 0.0, "top_and_bottom_have_opposite_spins": true}, "ground_state": {"method": "r²SCAN+U+rVV10", "program": "our DFT code", "energy_above_hull_meV_per_atom": 41, "magnetic_order": "ferromagnetic", "kind_of_order_is_decided_in_this_method": false}, "notes_on_the_results": {"notes": ["Part of In 5p lies far down, among the s bands, which pull its lower mark down to −15.9 eV, and can pull its centre too, which comes out at −6.05 eV, so neither is given as a value.", "The remaining notes are on the crystal's structure and ground state.", "The magnetic order is undecided, since the lowest states are too close to rank with confidence.", "The gap depends on the order: in r²SCAN+U+rVV10 and on the same k-points, another state, with opposed spins and no net moment, has a gap that is 0.11 eV wider."]}, "run_times": {"this_property": ["Our DFT code, r²SCAN+U+rVV10 single point with density of states (18 atoms, 147 k-points, 1,125-point k-mesh for the density of states, spin-polarised): 5.1 min on 16 vCPUs (Intel Xeon)."]}}